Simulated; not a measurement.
{"formula": "Rb3Ce3TiTe8", "space_group": "R-3m", "property": "electric field gradients and quadrupole couplings", "method": {"name": "r²SCAN+rVV10", "program": "dft", "known_error": "In our tests on 74 crystals, none a known magnet or with a U, 83 quadrupole couplings lay typically 10% from the measured ones, but small ones can be far off, and in four salts with nearly degenerate d orbitals Fe's Mössbauer splittings were mostly 1.6 to 3 times too large."}, "notes": ["The gradients are for atoms at rest. Vzz is the tensor's principal value of largest size. A coupling is the size of eQVzz/h, for the isotope's tabulated quadrupole moment Q (Stone, IAEA, INDC(NDS)-0833, 2021). A site's number counts its element's sites in the structure's order.", "Spin–orbit coupling is left out, which can move the gradients at and beside Ce and Te. In our tests it moved some heavy elements' by next to nothing, and Bi's in Bi₂Se₃ by over half.", "The gradients are those of the magnetic state, whose order, uneven filling of the orbitals or slight distortion can give a site a gradient or an asymmetry that the structure's symmetry forbids. Where it makes a site's atoms differ, the largest is given. An NQR line leaves out the hyperfine field of that order, which would split it.", "The remaining notes are on the crystal's structure and ground state.", "r²SCAN leaves the 4f electron of trivalent Ce at the Fermi level, which can make an insulator a metal. A partly filled 4f shell has several states in r²SCAN, and a calculation can end in one that is up to 0.1 eV per atom above the lowest.", "Beside the open 4f shell of trivalent Ce, Eu or Yb, the gap in r²SCAN+rVV10 usually opens at the 4f levels, and was 4 to 8 times too narrow in our tests on five oxides.", "r²SCAN+rVV10 can choose the wrong magnetic order, or give one to a crystal that really has none."], "caution": "The crystal's structure or ground state is in some doubt; see the notes after the results.", "structure": {"cell": {"a": 9.01, "c": 25.835}, "sites": [["Rb", "9d", 0.5, 0, 0.5], ["Ce", "9e", 0.5, 0, 0], ["Ti", "3a", 0, 0, 0], ["Te", "6c", 0, 0, 0.263], ["Te", "18h", 0.15, 0.85, 0.0637]], "relaxed_in": "r²SCAN+rVV10", "starting_structure": "a calculated one from the Alexandria database"}, "values": {"sites": {"Rb": {"Vzz_1e21_V_per_m2": -3.63, "asymmetry": 0.05, "isotope": "87Rb", "quadrupole_coupling_size_MHz": 11.7, "highest_NQR_line_MHz": 5.86}, "Ce": {"Vzz_1e21_V_per_m2": null}, "Ti": {"Vzz_1e21_V_per_m2": -0.42, "asymmetry": 0.01, "Vzz_axis": "along c", "isotope": "49Ti", "quadrupole_coupling_size_MHz": 2.51, "highest_NQR_line_MHz": 0.537}, "Te1": {"Vzz_1e21_V_per_m2": 3.02, "asymmetry": 0.0}, "Te2": {"Vzz_1e21_V_per_m2": 15.6, "asymmetry": 0.12}}}, "ground_state": {"method": "r²SCAN+rVV10", "program": "dft", "energy_above_hull_meV_per_atom": 79, "magnetic_order": "antiferromagnetic", "kind_of_order_is_decided_in_this_method": false}, "notes_on_the_results": {"notes": ["In 10²¹ V/m², Vzz comes out as +3.26 (asymmetry 0.26) at Ce. That isn't given as a value, since the f shell may be partly filled, and this calculation can't be relied on for which of its orbitals are filled.", "The remaining notes are on the crystal's structure and ground state.", "The magnetic order is undecided, since the lowest states are too close to rank with confidence.", "The ground state's band edges weren't searched for again with spin–orbit coupling, so its gap with that may be too wide."]}, "run_times": {"this_property": ["r²SCAN+rVV10 single point with electric field gradients (30 atoms, 32 k-points, spin-polarised): 21 min on 16 vCPUs (Intel Xeon)."]}}